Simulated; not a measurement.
{"formula": "Cd2OSe", "space_group": "I-42d", "property": "spin–orbit splittings at the band edges", "method": {"name": "r²SCAN with spin–orbit coupling", "program": "dft", "known_error": "In our tests on 11 semiconductors with no atom heavier than tellurium, r²SCAN's split-off energies were typically 5% under the measured ones (in Carrier and Wei, arXiv:cond-mat/0403409), while its gaps are usually too narrow, and its spin splittings have had only one test against measurement (Sakano et al., arXiv:1205.3005)."}, "notes": ["The bands, and so the gap, were made self-consistent with spin–orbit coupling, with no atom moved.", "The remaining notes are on the crystal's structure and ground state.", "The gap of an oxide of Zn, Cd, In or tetravalent Sn in r²SCAN is often half the real one."], "caution": "Some of these results are doubtful; see the notes after them.", "values": {"r²SCAN_gap_without_the_coupling_eV": 0.29, "r²SCAN_gap_with_the_coupling_eV": 0.27, "valence_top_at": "Γ", "conduction_bottom_at": "Γ", "valence_spin_splitting_meV": 0, "valence_spin_splitting_coefficient_α_eV_Å": 0.08, "conduction_spin_splitting_meV": 0, "conduction_spin_splitting_coefficient_α_eV_Å": "under 0.05"}, "structure": {"cell": {"a": 5.609, "c": 10.962}, "sites": [["Cd", "8d", 0.1815, 0.25, 0.125], ["O", "4a", 0, 0, 0], ["Se", "4b", 0, 0, 0.5]], "relaxed_in": "r²SCAN", "starting_structure": "a calculated one from the Alexandria database"}, "ground_state": {"method": "r²SCAN", "program": "dft", "energy_above_hull_meV_per_atom": 84, "magnetic_order": "none"}, "notes_on_the_results": {"notes": ["r²SCAN's gap with the coupling, 0.27 eV, is well under HSE06's with spin–orbit coupling, 0.81, which can make the spin splittings many times too large.", "Without the coupling, the valence edge at Γ has three levels within 279 meV. With it, the second pair of levels there lies 247 meV lower than the first, and the third 378 meV lower. The closest fit to one threefold level has a split-off energy of 172 meV. That doesn't count as a value, since the coupling may have carried them past the other edge.", "Without the coupling, the conduction edge isn't a threefold level that lies clear of the other bands, so it gets no split-off energy.", "Spins at the valence edge: the band's two branches lie within 1 meV of each other. Near Γ they part by 2αk, with a linear coefficient α of 0.08 eV Å across [0 0 1] and next to nothing along it. The spins turn the opposite way to k as k goes round the point, in Dresselhaus's pattern. Their component along any one axis makes up at most 50% of their squared length, with each direction of k weighted by its splitting squared. By the same measure, Rashba's pattern makes up 0%.", "Spins at the conduction edge: the band's two branches lie within 1 meV of each other. Near Γ they have no splitting that is linear in k, or one with a coefficient under 0.05 eV Å."]}, "run_times": {"this_property": ["r²SCAN+SOC single point with band energies (8 atoms, 5×5×5 k-mesh, with a search for the band edges over many further k-points): 19 s on 16 vCPUs (AMD EPYC)."]}}